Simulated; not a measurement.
{"formula": "Cs3Ag2NpBr9", "space_group": "P-3m1", "property": "magnetic ground state among collinear orders", "method": {"name": "r²SCAN+rVV10", "program": "dft", "known_error": "On compounds of Ce, Yb and the actinides in our tests, it told rightly whether a magnet has a net moment or is an antiferromagnet in 29 of 41, and gave moments to 30 of 43 that have no magnetic order."}, "notes": ["The moments are spins alone, and a site's is that within a sphere whose radius is about 0.4 of its atom's shortest bond.", "The values with spin–orbit coupling rest on a further run, with no atom moved and the spins started along c. All the others leave it out. A small change in an actinide's spin doesn't show that the coupling matters little.", "A partly filled 5f shell has several states in r²SCAN, and a calculation can end in one that is up to 0.1 eV per atom above the lowest, with another gap and another ranking of the magnetic orders.", "The moments on neptunium are the spins alone, without the orbital moment, which opposes the spin and is usually as large or larger. The real moments on neptunium, and their order, may be quite different, or they may vanish.", "r²SCAN puts the filled 5f levels of neptunium too high and the empty ones too low, so the real gap may be much wider than r²SCAN's, as it was by 1.5 to 2 eV in our tests of three dioxides.", "The nearest spins form triangles, whose three spins can't all be opposed. So a non-collinear order, which this search leaves out, may be lower."], "caution": "Some of these results are doubtful; see the notes after them.", "structure": {"cell": {"a": 7.878, "c": 9.705}, "sites": [["Cs", "1a", 0, 0, 0], ["Cs", "2d", "1/3", "2/3", 0.297], ["Ag", "2d", "1/3", "2/3", 0.8507], ["Np", "1b", 0, 0, 0.5], ["Br", "3e", 0.5, 0, 0], ["Br", "6i", 0.1666, 0.8334, 0.6626]], "relaxed_in": "r²SCAN+rVV10", "starting_structure": "a calculated one from the Alexandria database"}, "values": {"magnetic_order": "antiferromagnetic", "kind_of_order_is_decided_in_this_method": true, "net_moment_μB_per_formula_unit": 0.0, "site_moments_μB": {"Np": [3.07, -3.07]}, "with_spin_orbit": {"sizes_of_spin_moments_μB": {"Np": 2.91}}, "without_it_on_the_same_k_points": {"sizes_of_spin_moments_μB": {"Np": 3.07}}, "list_of_orders": [{"order": "the ground state's order (spins opposed in 2/3 of the Np–Np pairs at 7.88 Å and all at 9.70 Å)", "energy_meV_per_magnetic_atom": -172}, {"order": "spins opposed in none of the Np–Np pairs at 7.88 Å and all at 9.70 Å", "energy_meV_per_magnetic_atom": -170}, {"order": "spins opposed in 2/3 of the Np–Np pairs at 7.88 Å and none at 9.70 Å", "energy_meV_per_magnetic_atom": -3.9}, {"order": "parallel spins", "energy_meV_per_magnetic_atom": 0}]}, "ground_state": {"method": "r²SCAN+rVV10", "program": "dft", "energy_above_hull_meV_per_atom": 29}, "notes_on_the_results": {"notes": ["By their coarse meshes of k-points, the list's energies can be several meV off.", "Spins are opposed in 2/3 of the Np–Np pairs at 7.88 Å and in all at 9.70 Å. The spins form alternating (011) layers, 5.6 Å apart. With its spins parallel, the net moment is 3.00 μB per formula unit, which counts the spin outside the spheres too.", "This is the lowest state found from four collinear starts. The list's distances and energies, per Np, are from rougher runs with fewer k-points, on the structure relaxed from parallel spins. With the two compared states relaxed and with the full k-points, this state lies 4.5 meV per Np below parallel spins.", "The list's differences are far larger than the final runs', so its states probably have other fillings of the orbitals, and those differences aren't couplings of the spins.", "The ground state's band edges weren't searched for again with spin–orbit coupling, so its gap with that may be too wide."]}}